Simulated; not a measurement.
{"formula": "Cs2SiBr6", "space_group": "Fm-3m", "property": "orbital make-up of the electronic states", "method": {"name": "r²SCAN+rVV10, with Löwdin's projections of the states", "program": "our DFT code", "known_error": "In our tests on 61 crystals, our DFT code and VASP agreed within 0.05 eV on a centre and 1 point on a share nine times in ten, but another choice of orbitals often changes a share by 10 to 60% of itself, and typically moves a centre by 0.1 eV, or by 0.3 for an early metal's d and 0.7 for a metal's p."}, "notes": ["Our DFT code projects the states on free atoms' orbitals, made orthogonal by Löwdin's method, and our own script averages over energy, so counts and shares are approximate.", "A shell's centre is the mean energy of the middle 80% of its filled states, over all its element's atoms, and its marks are the means around their 10% and 90% points. Its count includes its share of the bonds, so a formally empty shell has one too.", "Energies are from the valence-band top, and states are counted down to −17 eV. A shell may have gaps between its marks, so its centre is a mean and needn't be a level. Weight in a distant band can pull a mark far out, and the centre too.", "The shares of the highest filled and the lowest empty state are means over any states that are degenerate with them. Those within 0.3 eV can differ, since a flatter band nearby can outweigh that state.", "The empty d shell of Cs isn't projected on, so the other atoms' shares take in part of that weight.", "These states are calculated without spin–orbit coupling, which would split Br 4p and Cs 5p.", "The remaining notes are on the crystal's structure and ground state.", "The gap of a halide in r²SCAN+rVV10 is typically 25 to 35% too narrow, by our tests."], "caution": "Some of these results are doubtful; see the notes after them.", "values": {"filled_shells": {"Cs 5p": {"electrons_per_atom": 6.0, "centre_eV": -6.52, "lower_mark_eV": -6.6, "upper_mark_eV": -6.2}, "Si 3p": {"electrons_per_atom": 2.1, "centre_eV": null, "lower_mark_eV": null, "upper_mark_eV": -3.7}, "Br 4p": {"electrons_per_atom": 5.4, "centre_eV": -1.52, "lower_mark_eV": -4.1, "upper_mark_eV": -0.3}}, "shares_within_0.3_eV_of_the_valence_band_top_percent": {"Br 4p": 99, "the rest": 1}, "shares_within_0.3_eV_of_the_conduction_band_bottom_percent": {"Br 4p": 49, "Si 3p": 1, "the rest": 50}, "shares_of_the_highest_filled_state_percent": {"Br 4p": 100}, "shares_of_the_lowest_empty_state_percent": {"Br 4p": 48, "the rest": 52}}, "structure": {"cell": {"a": 10.563}, "sites": [["Cs", "8c", 0.25, 0.25, 0.25], ["Si", "4a", 0, 0, 0], ["Br", "24e", 0.2294, 0, 0]], "relaxed_in": "r²SCAN+rVV10", "starting_structure": "a calculated one from the Alexandria database"}, "ground_state": {"method": "r²SCAN+rVV10", "program": "our DFT code", "energy_above_hull_meV_per_atom": 14, "magnetic_order": "none"}, "notes_on_the_results": {"notes": ["Part of Si 3p lies far down, among the s bands, which pull its lower mark down to −14.1 eV, and can pull its centre too, which comes out at −6.47 eV, so neither is given as a value.", "The highest energy at which Cs 5p holds most of the states is −6.33 eV, and the next band begins 2.10 eV above that.", "The rest of the states lies in shells that aren't named, such as most elements' outer s, or in no orbital, as between the atoms. At the conduction-band bottom it is so large that the named shells are a poor description. Most metals' empty p shells aren't projected on, so their neighbours' counts and shares take in part of that weight."]}, "run_times": {"this_property": ["Our DFT code, r²SCAN+rVV10 single point with density of states (9 atoms, 4×4×4 k-mesh, 9×9×9 k-mesh for the density of states): 5 s on 16 vCPUs (AMD EPYC)."]}}